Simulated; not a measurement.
{"formula": "BaCo3V2O8(OH)2", "space_group": "R-3m", "property": "band gap and magnetic moments under pressure", "method": {"name": "r²SCAN+U (U = 2.3 eV on Co and 1 eV on V), from cells of slightly less and more volume with the shape and atoms relaxed, at 0 K", "program": "dft", "known_error": "In our tests of r²SCAN on nine mostly stiff crystals without moments, the gap's dE/d ln V was on average 1.0 eV from the measured one and its dE/dP 7 meV per GPa, though a soft crystal's error per GPa can be many times that, and those tests say nothing of a magnet's slopes."}, "notes": ["The remaining notes are on the crystal's structure and ground state.", "In our tests on oxides, the gap in r²SCAN with a U missed measured ones by 0.5 eV on average, and was about as often too wide as too narrow.", "r²SCAN+U can choose the wrong magnetic order, or give one to a crystal that really has none."], "caution": "Some of these results are doubtful; see the notes after them.", "values": {"gap_slope_with_pressure_meV_per_GPa": -27.1, "gap_slope_with_log_volume_eV": 2.61, "least_direct_gap_slope_with_log_volume_eV": null, "log_moment_slope_with_log_volume": 0.08, "hydrostatic_bulk_modulus_GPa": 96.0}, "structure": {"cell": {"a": 5.911, "c": 21.1}, "sites": [["Ba", "3a", 0, 0, 0], ["Co", "9d", 0.5, 0, 0.5], ["V", "6c", 0, 0, 0.4134], ["O", "6c", 0, 0, 0.2126], ["O", "6c", 0, 0, 0.3345], ["O", "18h", 0.162, 0.838, 0.5612], ["H", "6c", 0, 0, 0.2596]], "relaxed_in": "r²SCAN+U (U = 2.3 eV on Co and 1 eV on V)", "starting_structure": "a measured one from the Crystallography Open Database"}, "ground_state": {"method": "r²SCAN+U", "program": "dft", "energy_above_hull_meV_per_atom": 0, "band_gap_eV": 2.82, "magnetic_order": "antiferromagnetic"}, "notes_on_the_results": {"notes": ["With 2% less and more volume (steps of 0.02 in ln V), and the shape and atoms relaxed, in the same magnetic order, the pressure changes by +2.02 and −1.82 GPa, which is a bulk modulus of 96.0 GPa. Each 1% of volume changes a by 0.38% and c by 0.24%.", "The r²SCAN+U gap changes by −50 meV when squeezed and by +54 meV when stretched, so dE/d ln V is 2.61 eV and dE/dP is −27.1 meV per GPa.", "The least direct gap changes by −47 meV when squeezed and by +57 meV when stretched. Those make no single slope. The squeezed side alone gives a dE/d ln V of 2.35 eV and the stretched side 2.84, and neither counts as a result.", "The integral of the spin density's size, which is 0.48 μB per atom, changes by −0.18% when squeezed and by +0.16% when stretched, so d ln m/d ln V is 0.08."]}, "run_times": {"this_property": ["r²SCAN+U relaxation in a fixed cell, 11 runs (36 atoms, 120 k-points, spin-polarised): from 1.9 min (1 step) to 19 min (17 steps) on 16 vCPUs (AMD EPYC), summing to 2.0 h.", "r²SCAN+U single point with band energies, 3 runs (36 atoms, 120 k-points, bands at 55 k-points, spin-polarised): 2.1 to 3.6 min each on 16 vCPUs (AMD EPYC), summing to 8.4 min.", "Together these used 34 vCPU-hours."]}}